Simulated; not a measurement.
{"formula": "Ba3Mn2S6", "space_group": "I4/mmm", "property": "relaxed structure and formation energy", "method": {"name": "r²SCAN+rVV10", "program": "dft", "known_error": "On compounds with a large volume per atom in our tests, it missed measured formation enthalpies by 0.06 eV per atom and volumes by 1.7% on average. Its competing phases and elements may have used any of our builds. Put on one zero, their energies agreed within 0.13 meV per atom in nine of ten, but about one magnetic run in fifty ended in another state."}, "notes": ["A learned potential took the relaxation's first steps, and DFT finished it. No distortion of lower symmetry was looked for, except any that an order of spins or orbitals brings, so the crystal may be unstable against one.", "The hull is built from a list of measured and predicted phases of these elements, in the same method. Most of those were relaxed by a learned potential and then loosely by DFT, which in a few left the potential's cell as it was.", "In our tests the cohesive energies of 22 transition metals missed by 0.4 eV per atom on average, and a compound carries its elements' errors in proportion.", "The states at the Fermi level are averaged over about 0.1 eV.", "A label such as Ba1 counts that element's sites, in the structure's order.", "The formation energy is relative to bcc Ba, antiferromagnetic δ-Mn (lower in r²SCAN+rVV10 than its usual form) and orthorhombic S₈.", "Our list of phases has no other structure of this formula, so none was compared.", "Without a U, r²SCAN+rVV10 can turn an insulating sulfide or selenide with moments into a metal, as r²SCAN did GaV₄S₈ in our tests, though most such metals had no gap in HSE06 either.", "r²SCAN+rVV10 can give a metal moments that are too large, or that the real one lacks, and can choose the wrong order."], "caution": "Some of these results are doubtful; see the notes after them.", "structure": {"cell": {"a": 4.688, "c": 25.174}, "sites": [["Ba", "2a", 0, 0, 0], ["Ba", "4e", 0, 0, 0.1776], ["Mn", "4e", 0, 0, 0.3942], ["S", "4e", 0, 0, 0.3023], ["S", "8g", 0, 0.5, 0.0848]], "relaxed_in": "r²SCAN+rVV10", "before_relaxation": {"source": "a calculated one from the Alexandria database", "space_group": "I4/mmm", "cell": {"a": 4.715, "c": 25.434}, "sites": [["Ba", "2a", 0, 0, 0], ["Ba", "4e", 0, 0, 0.177], ["Mn", "4e", 0, 0, 0.3934], ["S", "4e", 0, 0, 0.303], ["S", "8g", 0, 0.5, 0.0855]]}}, "values": {"formation_energy_eV_per_atom": -1.772, "energy_above_hull_meV_per_atom": 34, "cohesive_energy_eV_per_atom": 4.69, "band_gap_eV": 0.0, "states_at_fermi_level_per_eV_per_atom": 0.31, "unenhanced_sommerfeld_coefficient_mJ_per_K2_per_mol_of_atoms": 0.74, "density_g_per_cm3": 4.29, "volume_Å3_per_atom": 25.15, "magnetic_order": "antiferromagnetic", "kind_of_order_is_decided_in_this_method": false, "net_moment_μB_per_formula_unit": 0.0, "dimensions_of_bonding": 3, "is_polar": false, "nearest_neighbours_Å": {"Mn–S": 2.31, "Ba–S": 3.14}, "neighbours": {"Ba1": "8 S at 3.17 Å [distorted BaS₈ cube]", "Ba2": "9 S (1 at 3.14, 4 at 3.31 and 4 at 3.35 Å)", "Mn": "5 S (1 at 2.31 and 4 at 2.40 Å) [MnS₅ square pyramid]", "S1": "1 Mn at 2.31 Å and 5 Ba (1 at 3.14 and 4 at 3.35 Å)", "S2": "2 Mn at 2.40 Å (155° apart) and 4 Ba (2 at 3.17 and 2 at 3.31 Å)"}, "shortest_distances_of_other_pairs_Å": {"Ba–Mn": 3.78}, "lowest_mixture_of_other_formulas": [{"formula": "Ba2MnS3", "space_group": "Pnma", "share_of_atoms": 0.545, "formation_energy_eV_per_atom": -2.046, "structure_is_from": "the Materials Project"}, {"formula": "BaMnS3", "space_group": "Pnma", "share_of_atoms": 0.455, "formation_energy_eV_per_atom": -1.518, "structure_is_from": "OQMD"}], "energy_above_that_mixture_meV_per_atom": 34}, "notes_on_the_results": {"notes": ["Through its 8 S, Ba1 shares faces with 2 Ba, edges with 4 Ba and 8 Mn, and corners with 8 Ba. Through its 9 S, Ba2 shares faces with 5 Ba and 4 Mn, edges with 4 Ba, and corners with 8 Ba and 1 Mn. Through its 5 S, Mn shares faces with 4 Ba, edges with 4 Ba, and corners with 1 Ba and 4 Mn (Mn–S–Mn 155°).", "The relaxed crystal is itself among the listed phases, one from Alexandria.", "The magnetic order is undecided, since the lowest states are too close to rank with confidence."]}, "run_times": {"relaxation_and_ground_state": ["The learned potential PET-OMat, first guess at the structure, which DFT may not use (11 atoms): 9 s on 4 vCPUs (AMD EPYC).", "r²SCAN+rVV10 single point, 8 runs (spin-polarised): from 10 s (11 atoms, 49 k-points) to 55 s (22 atoms, 64 k-points, light settings) on 4 vCPUs, summing to 3.0 min.", "r²SCAN+rVV10 single point, 5 runs (spin-polarised): from 10 s (22 atoms, 64 k-points, light settings) to 71 s (44 atoms, 128 k-points, light settings) on 16 vCPUs, summing to 2.2 min.", "r²SCAN+rVV10 single point (22 atoms, 100 k-points, spin-polarised, light settings): 4 s on one H100 GPU.", "r²SCAN+rVV10 relaxation (11 atoms, 128 k-points, spin-polarised, 5 steps): 10 s on 16 vCPUs (AMD EPYC).", "r²SCAN+rVV10 single point with band energies (22 atoms, 162 k-points, bands at 62 k-points, spin-polarised): 42 s on 16 vCPUs (AMD EPYC).", "Together these used 62 vCPU-minutes and 4 s of an H100."]}}